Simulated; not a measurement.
{"formula": "Na2AgYCl6", "space_group": "R3", "property": "Bader charges", "method": {"name": "r²SCAN+rVV10, with Bader's analysis of the density", "program": "our DFT code", "known_error": "In our tests on over 100 crystals, our DFT code's and VASP's mean charges of an element differed by 0.01 e in the median, and by about 0.3 e at most, in perchlorates, where our DFT code's match a calculation with all the electrons."}, "notes": ["A Bader charge is not an oxidation state: in a salt it's usually smaller, and in an alloy it also counts how the atoms share the space.", "Our own script averages the atoms' charges, and gives any maximum of the density on a bond between two like atoms of a non-metal or metalloid to those atoms.", "The remaining notes are on the crystal's structure and ground state.", "r²SCAN+rVV10 puts Cu's and Ag's filled d levels too high, so such a compound's gap is typically 1 to 2 eV too narrow, and can close."], "values": {"mean_charges_e": {"Na": 0.88, "Ag": 0.65, "Y": 2.18, "Cl": -0.77}, "mean_basin_volumes_Å3": {"Na": 9.1, "Ag": 20.1, "Y": 14.0, "Cl": 32.6}}, "structure": {"cell": {"a": 6.863, "c": 18.383}, "sites": [["Na", "3a", 0, 0, 0], ["Na", "3a", 0, 0, 0.4916], ["Ag", "3a", 0, 0, 0.2015], ["Y", "3a", 0, 0, 0.6909], ["Cl", "9b", 0.0337, 0.3417, 0.765], ["Cl", "9b", 0.0345, 0.6706, 0.266]], "relaxed_in": "r²SCAN+rVV10", "starting_structure": "a calculated one from the Alexandria database"}, "ground_state": {"method": "r²SCAN+rVV10", "program": "our DFT code", "energy_above_hull_meV_per_atom": 13, "magnetic_order": "none"}, "run_times": {"this_property": ["Our DFT code, r²SCAN+rVV10 single point with Bader charges (10 atoms, 196 k-points): 51 s on 4 vCPUs (Intel Xeon)."]}}